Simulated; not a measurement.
{"formula": "La2Sc4Si3O2", "space_group": "I4/mmm", "property": "a calculation that gave no result", "of": {"calculation": "magnetocrystalline anisotropy", "settings": {"functional": "r2SCAN", "self-consistent": false}}, "method": {"name": "magnetocrystalline anisotropy, for the crystal as relaxed in r²SCAN", "program": "dft"}, "notes": ["The remaining notes are on the crystal's structure and ground state.", "r²SCAN can give a metal moments that are too large, or that the real one lacks, and can choose the wrong order."], "structure": {"cell": {"a": 4.307, "c": 23.643}, "sites": [["La", "4e", 0, 0, 0.3049], ["Sc", "8g", 0, 0.5, 0.0761], ["Si", "2a", 0, 0, 0], ["Si", "4e", 0, 0, 0.1608], ["O", "4e", 0, 0, 0.4164]], "relaxed_in": "r²SCAN", "starting_structure": "a calculated one from the Alexandria database"}, "ground_state": {"method": "r²SCAN", "program": "dft", "energy_above_hull_meV_per_atom": 37, "magnetic_order": "ferromagnetic", "kind_of_order_is_decided_in_this_method": false}, "notes_on_the_results": {"notes": ["The anisotropy is not settled, since the spins' response to spin–orbit coupling could not be solved."]}, "run_times": {"this_calculation": ["r²SCAN single point with force-theorem magnetic anisotropy, stopped by an error (11 atoms, 243 k-points, spin-polarised): 23 s on 16 vCPUs (AMD EPYC)."]}}